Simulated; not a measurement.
{"formula": "RbLiPaCl6", "space_group": "P-31c", "property": "refractive index and optical absorption", "method": {"name": "r²SCAN+rVV10 by independent particles, moved to HSE06's gap, without excitons, local fields, phonons or spin–orbit coupling", "program": "dft", "known_error": "We have no test on magnets, and in our tests on 54 other crystals with direct gaps over 1.2 eV, it missed the refractive index measured below the gap by 3% on average."}, "notes": ["Spin–orbit coupling, which is left out, splits a partly filled f shell, and may change the gap and this spectrum markedly.", "The onsets share the error of HSE06's gap. We have no test on such magnets, and in our tests on four magnetic dioxides of actinides HSE06 missed the measured gap by 0.3 eV on average.", "The remaining notes are on the crystal's structure and ground state.", "Few compounds of Pa have been made, so a missing competing phase is likelier than usual.", "A partly filled 5f shell has several states in r²SCAN, and a calculation can end in one that is up to 0.1 eV per atom above the lowest, with another gap and another ranking of the magnetic orders.", "r²SCAN puts the filled 5f levels of protactinium too high and the empty ones too low, so the real gap may be much wider than r²SCAN's, as it was by 1.5 to 2 eV in our tests of three dioxides.", "With spin–orbit coupling a gap in r²SCAN+rVV10 is usually too narrow, so it needn't be nearer the real one than the gap without.", "r²SCAN+rVV10 can choose the wrong magnetic order, or give one to a crystal that really has none."], "caution": "Some of these results are doubtful; see the notes after them.", "structure": {"cell": {"a": 6.743, "c": 14.325}, "sites": [["Rb", "2b", 0, 0, 0], ["Li", "2c", "1/3", "2/3", 0.25], ["Pa", "2d", "2/3", "1/3", 0.25], ["Cl", "12i", 0.0082, 0.3714, 0.1451]], "relaxed_in": "r²SCAN+rVV10", "starting_structure": "a calculated one from the Alexandria database"}, "values": {"refractive_index_at_long_wavelengths": 1.62, "electronic_permittivity": 2.61, "refractive_index_at_589_nm": 1.63, "refractive_index_at_589_nm_by_polarisation": {"across c": 1.64, "along c": 1.63}, "birefringence_at_long_wavelengths": 0.012, "birefringence_at_589_nm": 0.013, "abbe_number": 47, "onset_of_direct_absorption_at_1_per_μm_eV": 4.87, "onset_above_band_gap_eV": 1.41, "onset_of_direct_absorption_at_10_per_μm_eV": 5.02, "direct_absorption_at_589_nm_per_μm": 0, "efficiency_of_an_ideal_solar_cell_0.5_μm_thick_by_direct_absorption_percent": 0.2}, "ground_state": {"method": "r²SCAN+rVV10", "program": "dft", "energy_above_hull_meV_per_atom": 22, "magnetic_order": "ferromagnetic", "kind_of_order_is_decided_in_this_method": false}, "notes_on_the_results": {"notes": ["Every transition is moved up by 2.11 eV, which makes the least direct gap 3.46 eV, as in HSE06. That is also its band gap.", "The transition across r²SCAN+rVV10's least direct gap, at M, is forbidden or nearly so: its Kane energy 2|p|²/m is under 0.01 eV. No transition at that point up to 3.0 eV higher has a mean Kane energy of 1 eV.", "Direct absorption that is under 1 per μm, but can still matter in a thick piece, begins at the least direct gap of 3.46 eV.", "The polarisations' onsets lie close together: their spread, from where one reaches 1 per μm to where all do, is 0.06 eV.", "Up to 10 eV, the mean ε₂, smoothed by 0.1 eV, has peaks of 0.40 at 5.1 eV, 2.1 at 7.1 eV, 3.8 at 8.8 eV and 3.7 at 9.2 eV.", "The shift exceeds the gap that it corrects, so the strength of the absorption near the edge is uncertain. Where that absorption is strong, the index is uncertain too, even at long wavelengths. In a magnet one shift for all transitions is crude, and those within an ion's own shell, which colour many such crystals, are missing. With Pa, spin–orbit coupling could lower the edge by anything from almost nothing to about 1.2 eV, and no value from this spectrum is corrected for that. If p, d or f levels of Pa form a band edge, spin–orbit coupling mixes them, which can brighten a weak or forbidden transition, though not one that parity forbids. r²SCAN+rVV10 misplaces the f levels of Pa, so the transitions from or to them are unreliable.", "The remaining notes are on the crystal's structure and ground state.", "The ground state's moments on protactinium are the spins alone, without the orbital moments that spin–orbit coupling brings. The real moments on protactinium, and their order, may be quite different, or they may vanish.", "The magnetic order is undecided, since the lowest states are too close to rank with confidence."]}, "run_times": {"this_property": ["HSE06 single point with band energies (18 atoms, 18 k-points, bands at 3 k-points, spin-polarised): 3.5 min on 16 vCPUs (Intel Xeon).", "HSE06 single point with band energies (18 atoms, 18 k-points, bands at 3 k-points, spin-polarised): 2.4 min on 32 vCPUs (Intel Xeon).", "PBEsol+U single point, 2 runs (18 atoms, 9 k-points, spin-polarised): 14 to 18 s each on 4 vCPUs (Intel Xeon).", "PBEsol+U search for the lowest filling of the orbitals (18 atoms, 9 k-points, spin-polarised, light settings): 39 s on 4 vCPUs (Intel Xeon).", "r²SCAN+rVV10 single point with independent-particle optics, 2 runs (18 atoms, 75 k-points, spin-polarised): 55 s (1 k-point for the optics, 53 empty bands) and 8.3 min (122 empty bands, k·p interpolation between the k-points) on 16 vCPUs.", "Together these used 4.8 vCPU-hours."]}}